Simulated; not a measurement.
{"film": "amorphous In–Zn oxide (In:Zn = 2:1)", "defect": "one added H", "method": "Plane-wave PAW DFT in VASP 6.6.1, with the potentials In_d, Ga_d_GW, Zn, O and H, at 450 eV, in a periodic amorphous cell of about 72 metal atoms, made self-consistent at the one k-point (¼, ¼, ¼). Each run begins with a rough one in PBEsol, which in a charged cell gives a BRMIX warning, as it starts from neutral atoms. Every run is a single point at a structure that r²SCAN relaxed in our DFT code, in a cell that a learned potential had quenched. A defect's structure is a minimum from a search about one site. It needn't be the lowest there, nor its charge the stable one. The cell has one defect for about 100 O, and a uniform background cancels any charge. Its O are matched to the perfect film's by the least movement, which also names any vacant site, and a distance from the defect is from the nearest of that site and its H. r²SCAN and LAK are meta-GGAs, and HSE06 is a screened hybrid. A shift is a core electron's binding energy, as XPS sees it, less its element's mean in the perfect cell. An initial-state shift has no hole, and is that of the depth of r²SCAN's 1s level, for the metals too. A shift with the hole comes from the cost in total energy of taking an electron from one atom's O 1s, In 3d, Ga 2p or Zn 2p shell and out of the cell, while the valence electrons relax, without spin, and the atoms and the other core electrons are held. That cost less the 1s level's depth is set against its mean over eight O, or two atoms of that metal, drawn at random from the perfect cell, and the difference is added to the initial-state shift. A defect's cell is aligned with the perfect one on the levels of the half of the atoms that lie furthest from the defect. The atoms described are any hydroxyl's O, the nearest metal to any H on metal and, where electrons are trapped, the nearby metal or pair of metals whose spheres gain most s electrons in r²SCAN. Beside an H, those must also match the metals that hold the electrons in our DFT code. If that leaves no O or no metal, the most changed one is added, which is that within 4 Å whose 1s level the defect moves most, up or down. In, Ga and Zn count as bonded to O within 2.65, 2.35 and 2.5 Å, and to H within 2.45, 2.2 and 2.25, and H to O within 1.3.", "film's_making": "The film is modelled by 8 cubic, periodic and stoichiometric cells of 168 atoms, with no surface and no hydrogen of their own. A learned potential cooled each from a melt, at 30 K/ps from 1,900 to 700 K, at no pressure. Most compositions were cooled more slowly, but those like this one then tend to crystallise. r²SCAN relaxed the cells to zero pressure, though a cube keeps a shear stress of about 1 GPa, and aged them: it put a vacancy (neutral, and +2) or a proton at each O, or a hydride beside each metal atom, relaxed, undid that and relaxed again, and kept any form that was over 0.04 eV lower with no O–O or metal–metal bond. A wider search can still find lower ones. A sputtered or ALD film isn't made so, and its structure may differ.", "known_errors": "An initial-state shift can have the wrong sign beside a defect: in our first 450 or so defects, r²SCAN's hole added 0.4 to 1.0 eV at a hydroxyl, and took 0.3 to 1.0 eV from a metal with trapped electrons, 0.2 ± 0.1 from a hydride's metal and 0.1 ± 0.2 from an O beside a vacancy. Beside a charged defect that was alone, with no free carriers, the shifts would be roughly 0.2 eV higher for each positive charge and lower for each negative one, which can be 100% of them, and that isn't added. The few drawn atoms leave the zero of the shifts with a hole unsure by about 0.04 eV, or 8% of a shift of 0.5 eV. In five defects' cells, a cutoff of 600 eV or four k-points moved r²SCAN's shifts by at most 0.01 eV, or 2% of their mean size. Between gases, such shifts were within about 5% of those of PySCF with all electrons, though each metal had only two or three gases. No larger cell was tried, and no second code has repeated a film.", "lab_check": "Against hydroxyls' measured O 1s shifts in eight crystalline hydroxides and oxyhydroxides, r²SCAN's were 14% (0.16 eV) off on average, mostly too small, which passes our bar of 25%. LAK's and HSE06's were 12% off. In amorphous InGaZnO₄, ZnGa₂O₄ and ZnAl₂O₄, seven separations of O 1s from a metal's line, less the same in that metal's own oxide, were 92% (0.23 eV) off in r²SCAN, which misses that bar, though the sources themselves scatter by 0.1 to 0.3 eV. The shifts of metal–metal bonds in GaSe and InSe had the right sign and were 33% too small, but are too few for a test. No shift at a vacancy or a hydride was checked.", "series": "XPS shifts: added H atoms in amorphous In–Zn oxide (In:Zn = 2:1)", "cell": {"name": "cell 3, site 109", "atoms_with_no_defect": "In48 Zn24 O96", "side_Å": 13.03, "film's_density_g/cm³": 6.48}, "charge": "−1", "hydrogen_is": "H on metal", "atoms_within_4_Å_of_the_defect_or_described_below,_by_their_numbers_in_this_cell,_xyz_in_Å": "H 168: 0.00 0.00 0.00; In 8: -1.29 1.11 0.64; In 24: 0.45 -0.17 -1.85; O 109: 2.35 0.26 -1.12; O 163: -0.52 -2.02 -1.60; O 158: -2.42 -0.69 1.27; O 99: -0.32 0.25 2.90; O 136: -0.29 2.94 0.07; O 105: -2.64 0.97 -1.06; In 20: -2.17 -2.06 -0.28; O 73: 2.32 -1.37 1.68; O 102: -0.24 1.59 -2.76; In 42: 3.27 0.36 0.87; O 95: 2.10 1.77 2.02; Zn 48: 1.27 -1.26 3.21; O 121: -1.10 -3.57 0.65; Zn 67: 0.40 3.28 -1.89; In 31: -1.63 -1.46 3.14; O 132: 1.45 -1.17 -3.40; O 159: -2.44 2.22 2.04", "about_this_form": ["This form came from a search for H on metal, which usually isn't the lowest at this charge: in r²SCAN a hydroxyl beside a metal–metal bond is often lower.", "The film doesn't go back once this defect is undone, so its changes include a lasting rearrangement."], "atoms": [{"line": "O 1s of atom 163", "is": "the most changed O within 4 Å", "neighbours_(and_how_many_O_each_metal_has)": "In at 2.11 Å (6 O), In at 2.11 Å (4 O), In at 2.12 Å (5 O), In at 2.44 Å (6 O)", "from_the_defect_Å": 2.63, "in_the_perfect_film": "In at 2.05 Å (6 O), In at 2.09 Å (5 O), In at 2.13 Å (6 O), In at 2.45 Å (6 O)", "moved_from_there_Å": 0.2, "initial-state_shift_in_r²SCAN_eV": 0.11, "of_which_the_change_from_the_perfect_film_eV": 0.5, "shift_with_the_hole_eV": {"r²SCAN": 0.11, "LAK": 0.12, "HSE06": 0.12}}, {"line": "In 3d of atom 8", "is": "the nearest metal to an H on metal", "neighbours": "O at 2.13, 2.16, 2.18, 2.21 and 2.61 Å; H at 1.81 Å; nearest metal In at 3.24 Å", "from_the_defect_Å": 1.81, "in_the_perfect_film": "O at 2.08, 2.10, 2.13, 2.25 and 2.28 Å; nearest metal In at 3.09 Å", "moved_from_there_Å": 0.4, "initial-state_shift_in_r²SCAN_eV": 0.25, "of_which_the_change_from_the_perfect_film_eV": -0.12, "shift_with_the_hole_eV": {"r²SCAN": 0.07, "LAK": 0.1, "HSE06": 0.1}}], "other_atoms_within_4_Å": {"columns": "the atom (and its neighbours), its distance from the defect in Å, its initial-state shift in r²SCAN, and the change in that from the perfect film, in eV", "rows": ["In 24 (4 O and 1 H, was 5 O) 1.91 0.05 0.29", "O 109 (In4) 2.62 -0.07 -0.05", "O 158 (In3Zn) 2.82 0.68 0.19", "O 99 (In4Zn, was In3Zn) 2.93 -0.02 0.28", "O 136 (In3Zn, was In2Zn) 2.95 0.06 0.24", "O 105 (In2Zn, was In4) 3.01 -0.30 -0.39", "In 20 (5 O, was 6 O) 3.01 0.18 0.39", "O 73 (In2Zn) 3.17 0.15 0.12", "O 102 (In2Zn2) 3.19 0.48 0.34", "In 42 (6 O) 3.40 -0.11 0.08", "O 95 (In3) 3.41 0.03 0.29", "Zn 48 (4 O) 3.68 0.26 0.23", "O 121 (In3Zn) 3.79 -0.14 0.12", "Zn 67 (4 O) 3.81 0.21 0.31", "In 31 (5 O) 3.83 0.42 0.09", "O 132 (In3) 3.87 -0.68 0.15", "O 159 (In3Zn) 3.88 0.46 -0.04"]}, "initial-state_shifts_in_r²SCAN_of_the_cell's_96_O": {"mean_change_from_the_perfect_film_of_the_12_within_4_Å_eV": 0.15, "greatest_eV": {"here": 0.68, "at_the_same_sites_in_the_perfect_film": 0.76}, "number_over_+0.8_eV": {"here": 0, "at_the_same_sites_in_the_perfect_film": 0}}, "rough_addition_to_the_shifts_beside_the_defect_if_it_were_alone,_with_no_background_or_free_carriers,_as_a_point_charge_in_the_film's_calculated_static_permittivity_eV": -0.18, "mean_seconds_for_one_hole_on_16_vCPUs,_with_the_last_two_starting_from_r²SCAN's_orbitals": {"the start in PBEsol": 224, "r²SCAN": 424, "LAK": 523, "HSE06": 2255}, "run_times": ["r²SCAN ground state, with core levels and field gradients, in VASP, 2 runs (168 to 169 atoms): 762 to 779 s each on 16 vCPUs (AMD EPYC, Intel Xeon).", "single points with a core hole in r²SCAN, then LAK, then HSE06, in VASP, 2 runs (169 atoms): 3,299 to 3,556 s each on 16 vCPUs (Intel Xeon).", "LAK ground state, with core levels and field gradients, in VASP (169 atoms): 905 s on 16 vCPUs (Intel Xeon).", "HSE06 ground state, with core levels and field gradients, in VASP (169 atoms): 2,653 s on 16 vCPUs (Intel Xeon)."]}